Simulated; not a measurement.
{"formula": "Rb3K2AuBi2", "space_group": "R-3m", "property": "lattice thermal conductivity", "of": {"temperature_K": 600}, "method": {"name": "the phonons' Boltzmann equation with three-phonon, four-phonon and isotope scattering, and wave-like tunnelling between branches, on forces from r²SCAN+rVV10", "program": "The DFT code, phono3py 4.13 and FourPhonon 1.3, with our own scripts for the force constants", "known_error": "In our tests near 300 K, some in PBEsol, crystals that were too anharmonic for this method or had imaginary modes came out at 0.3 to 4 times the measured value."}, "notes": ["Rb and K are ordered here on sites with like surroundings, over which a real sample may mix them at random. The conductivity is the ordered model's. Scattering by disorder is left out, so the disordered alloy's may be several times lower, above all where it mixes unlike masses.", "An element's sites are numbered in the order in which the structure lists them.", "Wavevectors q are in the reciprocal axes of the conventional cell.", "The vibrations are calculated without spin–orbit coupling, which can shift them with such heavy atoms.", "The remaining notes are on the crystal's structure and ground state.", "The ground state's two gaps alone don't show whether spin–orbit coupling has inverted the bands.", "Without spin–orbit coupling, the gap in r²SCAN+rVV10 of a compound of Pb, Bi or Po can be far wider than the real one, as it is in PbTe and Bi₂Te₃.", "With spin–orbit coupling a gap in r²SCAN+rVV10 is usually too narrow, unless the bands are inverted, so it needn't be nearer the real one than the gap without."], "caution": "Some of these results are doubtful; see the notes after them.", "structure": {"cell": {"a": 6.095, "c": 29.401}, "sites": [["Rb", "3a", 0, 0, 0], ["Rb", "6c", 0, 0, 0.1366], ["K", "6c", 0, 0, 0.2835], ["Au", "3b", 0, 0, 0.5], ["Bi", "6c", 0, 0, 0.407]], "relaxed_in": "r²SCAN+rVV10", "starting_structure": "a guess, made by putting other elements into another crystal's structure, and relaxing or resizing it with learned potentials"}, "values": {"conductivity_W_per_m_K": null}, "ground_state": {"method": "r²SCAN+rVV10", "program": "dft", "energy_above_hull_meV_per_atom": 0, "magnetic_order": "none"}, "notes_on_the_results": {"notes": ["The conductivity isn't settled, since in displacements as large as thermal motion's at 600 K the cubic forces are 45.3% of the harmonic ones, and we trust force constants of the lattice at rest only up to 30%. The fitted force constants give no imaginary phonon.", "Its phonons' widths are on average 13.0% of their frequencies, where we trust this perturbation theory only up to 8%. Without four-phonon scattering, whose calculated rates are unsure once they are so high, the mean width would be 7.9%. The solution itself came to 0.24 W/(m K), as a mean over directions. That and the figures below may be far off, and count as no values. In our tests, crystals that were too anharmonic mostly came out at 0.4 to 0.9 times their measured conductivities, but CuI at 4 times. The force constants were fitted to the forces in 108 randomly displaced supercells, with Born charges found by perturbation theory with r²SCAN.", "By direction, the solution came to 0.23 W/(m K) in the plane of a and b, and 0.26 along c.", "The heat capacity is 1.05 MJ/(m³ K). In displacements as large as classical thermal motion's, the cubic forces are 45% of the harmonic ones. The strongest bonds set that figure, which says little of a loosely held atom. Over all the modes, most of which carry little heat, the phonons' widths are on average 13.0% of their frequencies, and would be 7.9% without four-phonon scattering. Four-phonon collisions make 24% of the scattering of those that carry the heat.", "Half of the heat is carried by phonons below 21 cm⁻¹, and nine tenths below 47, in a spectrum that reaches 151 and whose widest gap runs from 128 to 143. Half is carried by free paths of over 3.7 nm, in modes that hold 1.2% of the heat capacity. Half is carried by phonons that are faster than 1.3 km/s, and half by those that live longer than 2.6 ps. These medians follow whichever modes still carry the heat, so more scattering can raise them.", "By frequency, in steps of 10 cm⁻¹ from zero, the shares of the heat are 7, 37, 30, 11, 7, 3 and 1%, with 4% above 70. By branch, counted from the lowest at each wavevector, the first 6 carry 23, 27, 25, 6, 4 and 1%, and the other 18 together 13%.", "These are the 8 modes with the largest shares of the heat on this mesh of 1,521 wavevectors, each with its number of equivalent wavevectors, its frequency, speed and lifetime, and their joint share: branch 3 at q = (1/13, 0, 0), ×6, 12 cm⁻¹, 2.5 km/s, 11 ps, 4.9%; branch 2 at q = (1/13, 0, 1/3), ×6, 11 cm⁻¹, 2.0 km/s, 14 ps, 3.0%; branch 3 at q = (0, 0, 1/3), ×2, 11 cm⁻¹, 2.8 km/s, 17 ps, 2.5%; branch 2 at q = (1/13, 0, 0), ×6, 7 cm⁻¹, 1.4 km/s, 15 ps, 2.1%; branch 2 at q = (0, 1/13, 1/3), ×6, 11 cm⁻¹, 1.8 km/s, 11 ps, 2.0%; branch 3 at q = (0, 1/13, 1/3), ×6, 13 cm⁻¹, 2.0 km/s, 8.3 ps, 2.0%; branch 3 at q = (1/13, 0, 1/3), ×6, 14 cm⁻¹, 2.2 km/s, 5.6 ps, 1.6%; branch 3 at q = (1/13, 1/13, 1/3), ×12, 21 cm⁻¹, 2.2 km/s, 3.5 ps, 1.5%. The modes nearest Γ also stand for the longer waves that the mesh misses, so their shares, and those of the lowest frequencies, depend on the mesh. The four-phonon rates are sampled at random, so the lifetime and share of a mode that is scattered mostly that way can be far off.", "It would be 22% higher without four-phonon scattering, the same with one isotope of each element, and the same by relaxation times, which treat every collision as resisting the flow. Tunnelling between modes gives 39% of it, or 0.09 W/(m K), which is left out of the shares of the heat above. Our own correction for the longest sound waves, which phono3py's mesh samples poorly, gives 6% of the conductivity. In grains of 100 nm, whose walls scatter every phonon, it is 0.23 W/(m K), or 96% as much. That includes 0.09 W/(m K) of tunnelling, which was calculated again with the walls' scattering added to the modes' widths. Of the heat in those grains, tunnelling aside, half is carried below 22 cm⁻¹ and nine tenths below 48, and the lowest three branches carry 73%. With tunnelling, the conductivity within such a grain is 0.22 W/(m K) along a, 0.22 along b and 0.25 along c. Tunnelling isn't calculated again for the mean values without four-phonon scattering and with one isotope of each element, but is held at 0.09 W/(m K).", "By the fitted force constants, the lowest optical mode at Γ is 30 cm⁻¹, moving the atoms mostly perpendicular to c, with 86% of its kinetic energy on Bi; and the lowest mode of the waves that double the cell, at q = (0, 0, 3/2), is 11 cm⁻¹, moving the atoms mostly perpendicular to c, with 67% of its kinetic energy on Bi, 20% on Rb (17% on Rb1) and 13% on K. Under 40 cm⁻¹ the fit can be off by tens of cm⁻¹, and can hide a weak instability. A mode can be low because its atoms are heavy, so these shares needn't show which atom is held most loosely.", "At 600 K its phonons are strongly damped. Heat then also shifts their frequencies, which is left out, and can change the value by a third or more.", "A separate calculation of its harmonic spectrum, by frozen waves, found no imaginary mode at its own wavevectors."]}, "run_times": {"this_property": ["Drawing of randomly displaced supercells: 1 s on 4 vCPUs (AMD EPYC).", "r²SCAN+rVV10 single point, 106 runs: from 7 s (32 atoms, 6 k-points) to 42 s (24 atoms, 3×3×3 k-mesh) on 16 vCPUs, summing to 34 min.", "r²SCAN+rVV10 single point, 6 runs (24 atoms, 6 k-points): 15 to 33 s each on 4 vCPUs (Intel Xeon), summing to 1.9 min.", "r²SCAN DFPT permittivity and Born charges with their ground state (8 atoms, 108 k-points, further k-points of its own for the field's response): 43 s on 16 vCPUs (Intel Xeon).", "phono3py and FourPhonon, phonon Boltzmann transport with three-phonon scattering and randomly sampled four-phonon processes, after a fit of force constants to given forces (8 atoms, 1,521 three-phonon q-points): 3.3 min on 16 vCPUs (AMD EPYC).", "Together these used 10 vCPU-hours."]}}